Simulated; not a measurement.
{"property": "capture of carriers at a defect's level", "host": "monoclinic ZrO₂", "formula": "ZrO2", "space_group": "P2_1/c", "defect": "Cr on a site of Zr", "symbol": "Cr_Zr", "level": "(0/-1)", "series": ["Capture at the levels of Cr_Zr in monoclinic ZrO₂", "Capture at the (0/-1) level of Cr_Zr in monoclinic ZrO₂, alone and with a neighbouring defect", "Capture at the (0/-1) level of defects on a site of Zr in monoclinic ZrO₂", "Capture at the (0/-1) level of Cr on a cation's site, in several hosts"], "method": "Every value is calculated by DFT, and not measured, in our plane-wave PAW DFT code. Each is under its method's name: the screened hybrid HSE06; DD-r²SCAN, which is r²SCAN with a share of 1/ε∞ = 0.206 of unscreened exact exchange; the middle-range hybrid HISS; or plain r²SCAN, whose gap is too narrow. The cell has 144 sites, on r²SCAN's lattice, with one mean-value k-point and smooth cutoffs centred on 510 eV (HSE06 and HISS) and 540 eV (DD-r²SCAN and r²SCAN). Each charge's start came from a search of many sites, shapes and spins in r²SCAN and HSE06. HSE06 relaxed those starts. To find two states that a downhill path joins, one charge's structure is then given the other charge and relaxed. Each method relaxed both states at those spins, and followed each along the line through the minima, with closed shells kept unpolarised. Lower electronic states were searched for at both minima's structures, and not at the other points. The points take a looser SCF tolerance than the default, which moved a test's energy by under 0.2 meV. Where the carrier leaves its orbital on the defect, the difference of the two curves is extended as a straight line. Levels have Kumagai and Oba's correction (Phys. Rev. B 89, 195205), and count from that method's own band edges. The ions beyond the cell are added, as a second vibration that a point charge displaces, to the relaxation energies, Huang–Rhys factors, light, barriers and cross-sections. Cross-sections follow Alkauskas, Yan and Van de Walle (Phys. Rev. B 90, 075202), on each method's anharmonic curves. All take HSE06's electron–phonon coupling with the bands within 26 meV of the edge, uncorrected for the cell's charge, and a point charge's Sommerfeld factor at HSE06's harmonic mean mass. That analysis is by our own code. There is no spin–orbit coupling, dispersion term, vibrational entropy or narrowing of the gap by vibrations.", "lab_check": {"result": "This kind missed most of the marks that were set before it was compared with measurements. Only its levels passed. The figures are HSE06's, mostly for Si, Ge and GaN, and no gate oxide or silicon nitride was checked.", "levels": "Passed in HSE06 and DD-r²SCAN, and missed in the other two. 55 of 57 were found, and missed by 0.13 eV on average (10% of the gap), and by up to 0.67. DD-r²SCAN's missed by 0.13, HISS's by 0.18 and r²SCAN's by 0.28. Differences within a host missed by 0.14 eV, which is 90% of their mean size, though those over 0.2 eV had the right sign in 93% of pairs. The only three in oxides (Ga₂O₃ and ZnO) were all about 0.4 eV too shallow (34 to 71% of their depth). HSE06's gaps of GaN and AlN are 8% too narrow, and the other hybrids' 5 to 16% too wide. Oxides' gaps may be further off.", "relaxation_energies": "Missed. 20 were too large by 0.17 eV on average (53% of the measured mean), as an offset and not a factor, and the other hybrids' were larger still. In GaN about 0.07 eV of that comes from how the measured ones are defined. Changes within a host were good to 28%, and those over 0.1 eV had the right sign in 96% of pairs. Ten phonon energies were 37% too low, largely as they leave out the ions beyond the cell.", "light": "Missed. All 16 energies were too low, by 0.45 eV on average (17%; DD-r²SCAN's missed by 12% and HISS's by 11%) and by up to 1.3 in ZnO, though changes over 0.2 eV within a host all had the right sign. Ten widths in GaN were within 11% on average, but their order was unreliable.", "cross_sections": "Missed badly. 30 of 44 got a value. The 16 that release under three times their relaxation energy were off by a median factor of 10, and by up to 10⁵. The other 14 were off by a median factor of about 6,000, and by up to 10¹⁰ or more, nearly all too low, as were all 7 at attractive centres.", "barriers": "Missed. The cross-sections' own had a value for only 11, which missed by 0.02 eV on average, or as much as their size. Of the 16 classical barriers on the curves, 8 were under 0.1 eV, and the rest were 0.12 to 2.3 eV. So a high barrier or a small cross-section here doesn't show that the real capture is slow."}, "known_error": "A random sample, of 69 levels of 25 defects, was repeated in HSE06 in a cell about twice as large, at one k-point. In gaps over 2 eV the levels moved by 0.3% of the gap on average, the relaxation energies by 1.5% of their mean and the barriers by 5% of theirs. In narrower gaps those were 1.3%, 7% and 27%, the last mostly in a few cases. Cross-sections typically moved under twofold, but at worst by over 10⁵ (in Ge). By the later, fuller set of those repeats, about one in nine distances between the minima, and one in seven Huang–Rhys factors, moved by 10% or more. Searching 26 crossings in all coordinates changed their barriers by about 20% of their mean, and lowered 5 by over 0.1 eV. In a small cell, VASP's HSE06 repeated 172 sums of the two relaxation energies to 0.3% of their mean in the wider gaps, and to 0.5% in the narrower. In one more it ended in another electronic state, and was 55% higher. A barrier that rests on an extended curve is rough. Searching 47 defects again, with three times the random moves, found a state that was over 0.1 eV lower at 5 of their 154 stable charges (3%), all in oxides.", "definitions": "Q is the mass-weighted distance along the straight line from the higher charge's minimum (x = 0) to the lower's (x = 1). A charge's relaxation energy is its energy at the other's structure above its own minimum. Its phonon energy is from the cell's curvature along Q about that minimum, and its Huang–Rhys factor counts the phonons in its relaxation. A barrier on the curves is the least classical energy at which the two states meet, with the carrier at its band's edge. Tunnelling or a crossing off the line can make a real activation energy far lower, and a repulsive centre's field adds to it. Marcus's is (released − λ)²/4λ, for the mean relaxation energy λ, where the two are within twofold. A capture is inverted if it releases more than the final charge's relaxation energy. Light's energies are vertical ones, between the level and that band's edge. They're given where they lie in the gap and both charges keep the carrier on the defect, and don't show that it glows. A width is at half height, for a Gaussian. It takes one vibration along the line for all those in the cell, and so is narrower than they would give wherever soft and stiff ones both take part. A cross-section is for direct capture by many phonons alone, into one final structure, and is the coefficient over √(3kT/m), with the density-of-states mass. It leaves out capture through excited or hydrogen-like states, other vibrations, Auger capture and light, so a real one can be far larger. The carrier is taken to be in its band, though many oxides trap holes by themselves. A host's atom between the sites, with an empty site beside it, has sometimes just swung aside by about 1 Å, with its bonds whole. A small v is a vacancy.", "notes_with_values_in_HSE06_unless_they_name_another_method": ["In this host HSE06 traps a hole with no defect, about 0.18 eV from its band's edge. So a defect binds one only by as much as its level is deeper than that."], "band_gap_eV": {"HSE06": 5.29, "DD-r²SCAN": 6.01, "HISS": 6.14, "r²SCAN": 4.15}, "level_above_valence_band_eV": {"HSE06": 1.54, "DD-r²SCAN": 1.67, "HISS": 1.66, "r²SCAN": 1.21}, "distance_between_the_minima_u½Å": {"HSE06": 2.17, "DD-r²SCAN": 2.06, "HISS": 2.13, "r²SCAN": 1.86}, "longest_move_of_an_atom_Å": {"HSE06": 0.16, "DD-r²SCAN": 0.14, "HISS": 0.16, "r²SCAN": 0.13}, "part_of_each_relaxation_energy_from_ions_beyond_the_cell_eV": 0.27, "states": [{"charge": 0, "net_spin_μB": 2, "structure_in_HSE06": "One Cr lies 0.31 Å from a 7-fold site of Zr, with 6 O at 1.78 to 2.33 Å.", "relaxation_energy_eV": {"HSE06": 1.09, "DD-r²SCAN": 1.11, "HISS": 1.18, "r²SCAN": 0.92}, "phonon_energy_meV": {"HSE06": 44, "DD-r²SCAN": 46, "HISS": 48, "r²SCAN": 44}, "Huang_Rhys_factor": {"HSE06": 22.0, "DD-r²SCAN": 21.0, "HISS": 22.0, "r²SCAN": 18.0}}, {"charge": -1, "net_spin_μB": 3, "structure_in_HSE06": "One Cr lies on a 7-fold site of Zr, with 6 O at 1.93 to 2.23 Å.", "relaxation_energy_eV": {"HSE06": 1.33, "DD-r²SCAN": 1.34, "HISS": 1.45, "r²SCAN": 1.11}, "phonon_energy_meV": {"HSE06": 41, "DD-r²SCAN": 44, "HISS": 44, "r²SCAN": 44}, "Huang_Rhys_factor": {"HSE06": 29.0, "DD-r²SCAN": 27.0, "HISS": 30.0, "r²SCAN": 22.0}}], "electron_capture": {"reaction": "Cr_Zr(0) + e⁻ → Cr_Zr(-1)", "centre": "neutral", "energy_released_eV": {"HSE06": 3.75, "DD-r²SCAN": 4.34, "HISS": 4.48, "r²SCAN": 2.94}, "barrier_on_the_curves_eV": {"HSE06": 1.1, "DD-r²SCAN": 1.66, "HISS": 1.55, "r²SCAN": 0.74}, "Marcus's_barrier_eV": {"HSE06": 1.33, "DD-r²SCAN": 1.99, "HISS": 1.9, "r²SCAN": 0.91}, "emitted_light_eV": {"HSE06": 2.42, "DD-r²SCAN": 3.0, "HISS": 3.03, "r²SCAN": 1.83}, "its_width_at_0_K_eV": {"HSE06": 0.65, "DD-r²SCAN": 0.66, "HISS": 0.69, "r²SCAN": 0.6}, "absorbed_light_that_frees_the_carrier_eV": {"HSE06": 4.84, "DD-r²SCAN": 5.45, "HISS": 5.66, "r²SCAN": 3.86}, "direct_multiphonon_cross_section_at_300_K_cm²": {"HSE06": 4e-24, "DD-r²SCAN": "under 1e-24", "HISS": "under 1e-24", "r²SCAN": 2.1e-21}, "in_HSE06": {"coupling_eV_per_u½Å": 0.017, "coupling_taken_at": "Cr_Zr(-1)", "Sommerfeld_factor_at_300_K": 1.0, "coefficient_at_300_K_cm³_per_s": 2.7e-17, "cross_section_cm²": {"150 K": "under 1e-24", "450 K": 6.4e-23}, "its_activation_energy_near_300_K_eV": 0.15}}, "hole_capture": {"reaction": "Cr_Zr(-1) + h⁺ → Cr_Zr(0)", "centre": "attractive", "energy_released_eV": {"HSE06": 1.54, "DD-r²SCAN": 1.67, "HISS": 1.66, "r²SCAN": 1.21}, "barrier_rests_on_an_extended_curve_in": "r²SCAN", "barrier_on_the_curves_eV": {"HSE06": 0.07, "DD-r²SCAN": 0.12, "HISS": 0.08, "r²SCAN": 0.03}, "Marcus's_barrier_eV": {"HSE06": 0.02, "DD-r²SCAN": 0.04, "HISS": 0.02, "r²SCAN": 0.01}, "emitted_light_eV": {"HSE06": 0.45, "DD-r²SCAN": 0.56, "HISS": 0.47, "r²SCAN": 0.29}, "absorbed_light_that_frees_the_carrier_eV": {"HSE06": 2.87, "DD-r²SCAN": 3.01, "HISS": 3.11, "r²SCAN": 2.32}, "doubts_on_the_cross_section": "With the coupling at Cr_Zr(-1) instead, HSE06 gives 5.1e-16 cm². A value over 1.3e-14 cm² passes what s-wave scattering allows at 300 K, so it only shows that the capture is very fast.", "direct_multiphonon_cross_section_at_300_K_cm²": {"HSE06": 1.1e-14, "DD-r²SCAN": 4.2e-15, "HISS": 1e-14, "r²SCAN": 2.1e-14}, "its_range_among_the_hybrids_in_decades": 0.4, "in_HSE06": {"coupling_eV_per_u½Å": 0.014, "coupling_taken_at": "Cr_Zr(0)", "Sommerfeld_factor_at_300_K": 13.0, "coefficient_at_300_K_cm³_per_s": 7.1e-08, "cross_section_cm²": {"150 K": 1.7e-14, "450 K": 9.5e-15}, "its_activation_energy_near_300_K_eV": -0.01}}, "agreement_between_methods": {"the_level_lies": {"in the gap's lower half": "HSE06, DD-r²SCAN, HISS and r²SCAN"}, "the_lower_barrier_on_the_curves_is": {"the hole's": "HSE06, DD-r²SCAN, HISS and r²SCAN"}, "the_electron's_capture_is": {"inverted": "HSE06, DD-r²SCAN, HISS and r²SCAN"}, "the_hole's_capture_is": {"inverted": "HSE06, DD-r²SCAN, HISS and r²SCAN"}, "range_of_λ_among_the_hybrids_as_percent_of_its_mean": 8}, "atoms_in_HSE06": {"orbital_that_takes_the_carrier": "By Löwdin's projections at x = 0.5 and one k-point, which can make like atoms differ, it has 67% on Cr1 (mostly d), 10% on O2 (mostly p) and 10% on O1 (mostly p), and 0% on the half of the atoms that is furthest from the defect.", "bonds_and_near_distances_that_change_most_Å_from_0_to_-1": ["O1–Cr1 1.782 → 2.051", "O1–Zr2 2.253 → 2.064", "O5–Cr1 2.247 → 2.091", "Zr1–O1 2.269 → 2.139", "O2–Cr1 1.801 → 1.928", "Zr3–O2 2.150 → 2.024"], "columns": "atom | place at x = 0, in Å from the defect's middle | move to x = 1, in Å | moments at x = 0 and 1, in μB | Bader charges likewise", "nearest_atoms": ["Cr1 | 0.00 0.00 0.00 | 0.11 -0.12 -0.01 | 1.97 2.80 | 2.13 1.93", "O1 | -0.84 1.30 0.88 | -0.06 0.09 0.06 | -0.04 0.02 | -1.18 -1.32", "O2 | -1.39 -1.14 -0.13 | -0.13 -0.01 0.03 | -0.01 0.03 | -1.20 -1.29", "O3 | -0.62 0.67 -1.64 | 0.05 -0.04 -0.03 | 0.03 0.02 | -1.24 -1.29", "O4 | 1.62 1.01 -0.67 | 0.11 0.05 -0.04 | -0.01 0.01 | -1.34 -1.38", "O5 | 1.26 -1.57 -1.01 | -0.01 0.00 0.01 | 0.00 0.01 | -1.36 -1.36", "O6 | 0.88 -1.42 1.63 | 0.00 -0.01 -0.01 | 0.01 0.01 | -1.36 -1.37", "Zr1 | -0.16 2.11 2.89 | -0.03 -0.02 -0.06 | 0.01 0.01 | 2.73 2.72", "Zr2 | -2.69 2.58 0.63 | 0.08 -0.05 0.03 | 0.01 0.01 | 2.73 2.72", "Zr3 | -2.69 -2.65 0.67 | 0.00 0.03 -0.02 | 0.00 0.01 | 2.74 2.72"]}, "curves_in_HSE06": {"columns": "x | Q in u½Å | the cell's energy in eV above its own minimum, of Cr_Zr(0) | of Cr_Zr(-1). Brackets mark a point that the curve leaves out, as one charge's electrons are changing their state there or before it, and a dash one that wasn't obtained.", "points": ["-1.23 | -2.67 | 2.648 | (6.439)", "-0.96 | -2.08 | 1.443 | 4.894", "-0.68 | -1.47 | 0.640 | 3.365", "-0.38 | -0.82 | 0.178 | 2.139", "0.00 | 0.00 | 0.000 | 1.057", "0.25 | 0.54 | 0.064 | 0.575", "0.50 | 1.09 | 0.239 | 0.249", "0.75 | 1.63 | 0.501 | 0.061", "1.00 | 2.17 | 0.822 | 0.000", "1.38 | 2.99 | 1.394 | 0.136", "1.79 | 3.89 | (1.989) | 0.606", "2.19 | 4.76 | – | 1.419", "2.59 | 5.63 | – | 2.631"]}, "repeats": {"HSE06_in_72_sites_at_one_k_point": {"level_above_valence_band_eV": 1.51, "distance_u½Å": 2.21, "relaxation_energies_eV": [1.09, 1.36], "barriers_eV": {"electron": 1.09, "hole": 0.06}, "sum_of_that_cell's_own_two_relaxation_energies_at_those_structures_eV": {"HSE06 in our DFT code": 1.776, "HSE06 in VASP 6.6.1, at 600 eV": 1.775, "the RPA on HSE06's orbitals, in our DFT code, for which one k-point is rough, above all in a narrow gap": 1.722}}, "HSE06_in_288_sites_at_one_k_point": {"level_above_valence_band_eV": 1.54, "distance_u½Å": 2.17, "relaxation_energies_eV": [1.09, 1.32], "barriers_eV": {"electron": 1.12, "hole": 0.08}, "cross_sections_at_300_K_cm²": {"electron": 1.2e-24, "hole": 6.1e-15}}, "hole's_barrier_in_HSE06_by_a_search_in_all_coordinates_eV": "0.06, by extrapolation"}, "host_crystal": {"primitive_cell_Å": ["5.1534 0.0000 -0.0098", "0.0000 5.2249 0.0000", "-0.8617 0.0000 5.2606"], "supercell_matrix": [[-1, -2, -1], [1, -2, 1], [-2, 1, 1]], "nearest_image_Å": 12.5, "means_over_directions_in_r²SCAN": {"optical_permittivity": 4.86, "static_permittivity": 20.1, "mean_longitudinal_optical_phonon_meV": 87}, "masses_of_one_band_and_valley_in_HSE06": {"electron": {"density_of_states": 3.1, "harmonic_mean": 1.4}, "hole": {"density_of_states": 3.3, "harmonic_mean": 2.6}}}, "run_times": ["HSE06 relaxation and search for lower electronic states in our DFT code, 3 runs (144 atoms): 26 to 41 s each on one H200.", "HSE06 in our DFT code: both charges' relaxations, the points of both curves, and the searches for lower electronic states, 3 runs (72 to 288 atoms): 107 to 881 s each on one H200.", "HSE06 relaxation of the perfect supercell, and band edges in the primitive cell, in our DFT code, 3 runs (72 to 288 atoms): 16 to 21 s each on one H200.", "HSE06 electron–phonon couplings with the band edges in our DFT code, 2 runs (144 to 288 atoms): 166 to 667 s each on one H200.", "DD-r²SCAN in our DFT code: both charges' relaxations, the points of both curves, and the searches for lower electronic states (144 atoms): 322 s on one H200.", "DD-r²SCAN relaxation of the perfect supercell, and band edges in the primitive cell, in our DFT code (144 atoms): 24 s on one H200.", "HISS in our DFT code: both charges' relaxations, the points of both curves, and the searches for lower electronic states (144 atoms): 290 s on one H200.", "HISS relaxation of the perfect supercell, and band edges in the primitive cell, in our DFT code (144 atoms): 33 s on one H200.", "r²SCAN in our DFT code: both charges' relaxations, the points of both curves, and the searches for lower electronic states (144 atoms): 893 s on 32 vCPUs (AMD EPYC).", "r²SCAN relaxation of the perfect supercell, and band edges in the primitive cell, in our DFT code (144 atoms): 12 s on 32 vCPUs (AMD EPYC).", "HSE06 search for the two states' crossing in all coordinates, in our DFT code (144 atoms): 619 s on one H200.", "two points in the RPA on HSE06's orbitals in our DFT code, in the small cell, 2 runs (72 atoms): 175 to 180 s each on one H200."]}